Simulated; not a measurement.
{"series": "Guests making the same hops into vacancies of amorphous Ru₅₀Ti₅₀, in which only the guest changes", "guest": "Mg", "host": "amorphous Ru₅₀Ti₅₀", "what": "One Mg atom on a site of Ru or Ti, hopping into a vacancy of that site's element beside it. A real glass needn't diffuse by vacancies, which can close up, above all when it's warm.", "method": "Plane-wave PAW DFT in our DFT code, in neutral cells at the host's own lattice, with a Gaussian smearing of 0.1 eV and no vibrational terms. r²SCAN relaxed the atoms to about 0.025 eV/Å, and ran climbing-image elastic bands to 0.06, at the one k-point (¼, ¼, ¼) and without the program's default test that a top has only one unstable direction. Its energies are single points with a search for lower electronic states, on a shifted 2×2×2 mesh, with a smooth cutoff centred on 510 eV, and are extrapolated to no smearing. PBEsol and RPBE have the same structures, scaled to the host's volume in that functional, with no relaxation or search of their own, so a very low barrier can come out negative. They start from r²SCAN's state, or for a foreign guest from V to Ni afresh, with a moment on it.", "search": "The learned potential PET-MAD-S 1.6 tried 24 random vacancies, each with up to three of its nearest like atoms. 20 stayed open at both ends of a hop with a barrier, and each took its easiest such hop. r²SCAN ran 12 of them for the host's own atom, and these are among those that it confirmed. So they aren't a fair sample of all its sites, and probably favour that atom over a guest. A guest starts from that atom's band. The potential also relaxed three bowed paths for it, and r²SCAN ran the lowest that went another way, if that was about as low. Other neighbours' hops, and the vacancy's way back round the guest, weren't tried.", "definitions": "The substitution energy is that of exchanging a host atom for the guest, with both elements as reservoirs. It and the binding count from any lower state to which the host relaxed once its atom was put back (host_settled_by_eV). A vacancy's formation energy is against its own element too. The binding is positive where the guest makes the vacancy cheaper to form. The barrier is the path's top over its start. The activation over the host's own atom is the guest's barrier, less that atom's on the same hop and less the binding. An element's reference is its crystal, relaxed in each functional: hexagonal close-packed Mg; hexagonal close-packed Ru; hexagonal close-packed Ti. A rate is (kT/h) exp(−barrier/kT), with that prefactor assumed, for a guest that is already at the start. It ignores the hop back, and so is no rate of diffusion. Neighbours lie within 0.45 Å of the sum of the two covalent radii. Charges and volumes are Bader's, and are null where the program warned of unstable basins at or beside the guest, and for Be, whose charges proved erratic. Moments are Hirshfeld's, and in a host that is otherwise no magnet a small one on the cell alone may be an artefact. atoms_near lists those within 3.6 Å of the guest, by their x, y and z from it in Å. band is at the one k-point, and gives each image's distance of the guest from its start in Å, and its energy in eV. Of the other bands, an unfinished one was usually stopped as too high, so its top is no saddle, and one to no well ends under 0.05 eV below its top. band's_warnings are the program's own codes. estimated_change_at_a_relaxed_volume_eV comes from the pressures and the bulk modulus, and isn't included in any value.", "lab_check": "This missed its check. In 14 cases in glasses of metals alone, changes between guests in the main method's mean activation over the host's own atom were set against those in measured activation energies of diffusion (Hahn et al., 1987; Dörner and Mehrer, 1991; Sharma et al., 1994; Faupel et al., 2003). They were off by a mean of 0.28 eV, or 99% of their measured size, and 3 of the 6 over 0.3 eV had the right sign. No barrier, binding, substitution energy or vacancy's energy was checked by itself.", "known_errors": "Sites differ, and one guest's barriers in one host scatter by a median 60% of their mean. A missed path leaves a barrier too high. Twice as many bowed paths from another seed moved 48 barriers by a mean of 0.000 eV (0.0% of their mean size). Going from the one k-point to the mesh moved 1309 barriers of voids and vacancies by a mean of 0.05 eV (5% of their mean size), and a 3×3×3 mesh then moved 16 voids' barriers by a mean of 0.02 eV (1% of their mean size). VASP's r²SCAN, on the same structures, differed from 23 barriers by a mean of 0.005 eV (0.5% of their mean size). The test of a top's order left 13 voids' barriers unchanged, 12 of them in metallic glasses. Three more, in trial cells of nitrides, gave no comparison, as the repeat found a lower start. No larger cell was tried.", "the_host": {"cells": "3 periodic cells with no surface, chosen from four or five for a low energy and no strong Bragg peak, though so small a cell can be partly ordered or demixed. Learned potentials quenched them from the melt (NEP89, under 1 GPa, at about 100 K/ps; PET-MAD-S 1.6 at about 100 and 2000 K/ps). The learned PET-MAD-S 1.6 annealed each briefly and kept whichever of 510 or more local disturbances, swaps of unlike atoms among them, lowered it, and r²SCAN relaxed it to about zero stress. Such a glass can still settle further, and a deposited film can be more porous, less pure or crystalline.", "atoms_in_a_cell": {"Ru": 50, "Ti": 50}, "in_r²SCAN_without_spin": {"density_g_cm3": 8.17, "one_cell's_rough_bulk_modulus_GPa": 200, "states_at_the_Fermi_level_per_eV_and_atom": 0.7, "mean_Bader_charges_e": {"Ru": -1.29, "Ti": 1.29}}}, "over_the_hops": {"on_Ru_sites": {"substitution_energy_eV": {"count": 3, "mean": {"r²SCAN": 1.01, "PBEsol": 0.99, "RPBE": 0.92}, "r²SCAN's_range": [0.25, 1.43], "r²SCAN's_standard_error": 0.38, "methods'_agreement_beyond_0.05_eV": {"on_each_member's_sign": {"agree": 3, "disagree": 0}, "on_each_pair's_order": {"agree": 3, "disagree": 0}}}, "binding_to_the_vacancy_eV": {"count": 3, "mean": {"r²SCAN": -0.16, "PBEsol": -0.12, "RPBE": -0.14}, "r²SCAN's_range": [-0.39, 0.09], "r²SCAN's_standard_error": 0.14, "methods'_agreement_beyond_0.05_eV": {"on_each_member's_sign": {"agree": 3, "disagree": 0}, "on_each_pair's_order": {"agree": 3, "disagree": 0}}}, "barrier_eV": {"count": 2, "mean": {"r²SCAN": 0.37, "PBEsol": 0.26, "RPBE": 0.29}, "r²SCAN's_range": [0.3, 0.43], "r²SCAN's_standard_error": 0.07, "methods'_agreement_beyond_0.05_eV": {"on_each_member's_sign": {"agree": 2, "disagree": 0}, "on_each_pair's_order": {"agree": 1, "disagree": 0}}}, "activation_over_the_host's_own_atom_eV": {"count": 2, "mean": {"PBEsol": -0.18, "RPBE": -0.13}, "r²SCAN's_range": [0.07], "r²SCAN's_standard_error": 0.16, "methods'_agreement_beyond_0.05_eV": {"on_each_member's_sign": {"agree": 1, "disagree": 0, "too_close_to_tell": 1}, "on_each_pair's_order": {"agree": 1, "disagree": 0}}}}, "on_Ti_sites": {"substitution_energy_eV": {"count": 1, "mean": {"r²SCAN": 1.22, "PBEsol": 1.23, "RPBE": 1.11}, "methods'_agreement_beyond_0.05_eV": {"on_each_member's_sign": {"agree": 1, "disagree": 0}}}, "binding_to_the_vacancy_eV": {"count": 1, "mean": {"r²SCAN": 0.01, "PBEsol": -0.02, "RPBE": -0.01}, "methods'_agreement_beyond_0.05_eV": {"on_each_member's_sign": {"agree": 0, "disagree": 0, "too_close_to_tell": 1}}}, "barrier_eV": {"count": 1, "mean": {"r²SCAN": 0.4, "PBEsol": 0.38, "RPBE": 0.31}, "methods'_agreement_beyond_0.05_eV": {"on_each_member's_sign": {"agree": 1, "disagree": 0}}}, "activation_over_the_host's_own_atom_eV": {"count": 1, "mean": {"PBEsol": -0.54, "RPBE": -0.6}, "methods'_agreement_beyond_0.05_eV": {"on_each_member's_sign": {"agree": 1, "disagree": 0}}}}}, "hops": [{"hop": 1, "cell": 1, "between_sites_of": "Ru", "no_barrier": "The guest hardly rests at its start, as its path rises by under 0.05 eV, on the band or in the single points.", "substitution_energy_eV": {"r²SCAN": 1.34, "PBEsol": 1.31, "RPBE": 1.22}, "binding_to_the_vacancy_eV": {"r²SCAN": 0.09, "PBEsol": 0.11, "RPBE": 0.09}, "barrier_of_the_host's_own_atom_eV": {"r²SCAN": 0.7, "RPBE": 0.68}, "vacancy's_formation_energy_with_no_guest_eV": {"r²SCAN": 1.43, "PBEsol": 1.34, "RPBE": 1.22}, "in_r²SCAN": {"with_no_vacancy": {"distance_from_the_site_Å": 0.3, "neighbours": {"Ru": {"count": 4, "shortest_Å": 2.55, "mean_Å": 2.83}, "Ti": {"count": 8, "shortest_Å": 2.67, "mean_Å": 2.91}}, "charge_e": 1.47, "volume_Å³": 5.8, "moment_μB": 0.0}, "at_the_start": {"neighbours": {"Ru": {"count": 2, "shortest_Å": 2.58, "mean_Å": 2.62}, "Ti": {"count": 9, "shortest_Å": 2.77, "mean_Å": 3.01}}, "charge_e": 1.42, "volume_Å³": 6.7, "moment_μB": 0.0, "atoms_near": "Ru 1.42 -2.04 -0.66; Ru 2.54 0.63 0.43; Ti 0.42 1.73 2.12; Ti -2.47 -1.03 -0.82; Ti -2.01 -0.32 2.12; Ti 2.10 0.13 -2.12; Ti 0.56 2.95 -0.40; Ti -0.87 1.33 -2.64; Ti -0.23 -1.72 -2.54; Ti -2.44 1.92 0.51; Ti -0.65 -3.15 0.35"}}}, {"hop": 2, "cell": 1, "between_sites_of": "Ru", "barrier_eV": {"r²SCAN": 0.43, "PBEsol": 0.38, "RPBE": 0.38}, "end_over_start_eV": {"PBEsol": 0.28, "RPBE": 0.25}, "substitution_energy_eV": {"r²SCAN": 1.43, "PBEsol": 1.39, "RPBE": 1.31}, "binding_to_the_vacancy_eV": {"r²SCAN": -0.39, "PBEsol": -0.3, "RPBE": -0.32}, "activation_over_the_host's_own_atom_eV": {"r²SCAN": 0.07, "PBEsol": -0.02, "RPBE": 0.03}, "barrier_of_the_host's_own_atom_eV": {"r²SCAN": 0.74, "PBEsol": 0.69, "RPBE": 0.67}, "vacancy's_formation_energy_with_no_guest_eV": {"r²SCAN": 1.45, "PBEsol": 1.38, "RPBE": 1.3}, "log10_of_the_hop's_rate_per_s": {"100 °C": {"r²SCAN": 7.0, "PBEsol": 7.8, "RPBE": 7.8, "spread": 0.8}, "400 °C": {"r²SCAN": 9.9, "PBEsol": 10.3, "RPBE": 10.3, "spread": 0.4}}, "in_r²SCAN": {"with_no_vacancy": {"distance_from_the_site_Å": 0.1, "neighbours": {"Ru": {"count": 4, "shortest_Å": 2.58, "mean_Å": 2.81}, "Ti": {"count": 7, "shortest_Å": 2.7, "mean_Å": 2.8}}, "charge_e": 1.45, "volume_Å³": 5.8, "moment_μB": 0.0}, "at_the_start": {"neighbours": {"Ru": {"count": 3, "shortest_Å": 2.72, "mean_Å": 3.0}, "Ti": {"count": 7, "shortest_Å": 2.73, "mean_Å": 2.81}}, "charge_e": 1.32, "volume_Å³": 7.3, "moment_μB": 0.0}, "at_the_top": {"neighbours": {"Ru": {"count": 1, "shortest_Å": 2.76, "mean_Å": 2.76}, "Ti": {"count": 8, "shortest_Å": 2.59, "mean_Å": 2.92}}, "charge_e": 1.3, "volume_Å³": 7.7, "moment_μB": 0.0, "atoms_near": "Ti 2.33 -0.28 -1.09; Ti -2.00 1.86 -0.13; Ti 0.27 -2.55 1.01; Ru 1.44 2.18 -0.87; Ti -1.29 0.29 2.49; Ti -2.70 -1.20 0.12; Ti 0.34 2.61 1.43; Ti 0.25 1.09 -2.93; Ti -0.07 -2.69 -2.05; Ru 2.98 1.07 1.32"}, "moving_most_across_the_top": "the guest", "at_the_end": {"neighbours": {"Ru": {"count": 3, "shortest_Å": 2.88, "mean_Å": 3.05}, "Ti": {"count": 8, "shortest_Å": 2.64, "mean_Å": 2.93}}, "charge_e": 1.38, "volume_Å³": 7.3, "moment_μB": 0.0, "cell's_moment_μB": 0.6}, "jump_Å": 1.98, "neighbours_left_behind": 6, "other_atoms_that_moved_over_1_Å": [], "band": [[0.0, 0.0], [0.3, 0.07], [0.6, 0.23], [1.0, 0.38], [1.3, 0.43], [1.9, 0.37], [2.0, 0.33]], "moved_with_spin": false, "rise_in_the_cell's_pressure_from_start_to_top_GPa": 0.17, "estimated_change_at_a_relaxed_volume_eV": {"barrier": 0.0}}}, {"hop": 3, "cell": 2, "between_sites_of": "Ru", "barrier_eV": {"r²SCAN": 0.3, "PBEsol": 0.14, "RPBE": 0.19}, "end_over_start_eV": {"r²SCAN": 0.1, "PBEsol": 0.07, "RPBE": 0.06}, "substitution_energy_eV": {"r²SCAN": 0.25, "PBEsol": 0.27, "RPBE": 0.23}, "binding_to_the_vacancy_eV": {"r²SCAN": -0.19, "PBEsol": -0.18, "RPBE": -0.17}, "activation_over_the_host's_own_atom_eV": {"PBEsol": -0.34, "RPBE": -0.29}, "vacancy's_formation_energy_with_no_guest_eV": {"PBEsol": 1.84, "RPBE": 1.68}, "log10_of_the_hop's_rate_per_s": {"100 °C": {"r²SCAN": 8.9, "PBEsol": 11.0, "RPBE": 10.3, "spread": 2.1}, "400 °C": {"r²SCAN": 10.9, "PBEsol": 12.1, "RPBE": 11.7, "spread": 1.2}}, "in_r²SCAN": {"with_no_vacancy": {"distance_from_the_site_Å": 0.3, "neighbours": {"Ru": {"count": 8, "shortest_Å": 2.59, "mean_Å": 2.79}, "Ti": {"count": 5, "shortest_Å": 2.72, "mean_Å": 2.89}}, "charge_e": 1.54, "volume_Å³": 5.1, "moment_μB": 0.0}, "at_the_start": {"neighbours": {"Ru": {"count": 7, "shortest_Å": 2.58, "mean_Å": 2.81}, "Ti": {"count": 5, "shortest_Å": 2.75, "mean_Å": 2.9}}, "charge_e": 1.52, "volume_Å³": 5.4, "moment_μB": 0.0, "cell's_moment_μB": 0.9, "atoms_near": "Ru -2.43 -0.79 0.32; Ru 0.47 1.53 -2.10; Ru -0.51 -2.66 0.16; Ti 0.99 0.31 2.55; Ti 0.75 2.63 0.32; Ti -1.64 -0.03 -2.22; Ru 2.64 0.79 0.18; Ti 1.90 -2.03 -0.08; Ru -1.37 1.19 2.25; Ru 0.63 -1.52 -2.40; Ru -1.24 -1.47 2.55; Ti 2.57 -0.05 -2.27"}, "at_the_top": {"neighbours": {"Ru": {"count": 5, "shortest_Å": 2.63, "mean_Å": 2.86}, "Ti": {"count": 6, "shortest_Å": 2.61, "mean_Å": 2.96}}, "charge_e": 1.51, "volume_Å³": 6.0, "moment_μB": 0.0}, "moving_most_across_the_top": "the guest", "at_the_end": {"neighbours": {"Ru": {"count": 6, "shortest_Å": 2.65, "mean_Å": 2.87}, "Ti": {"count": 7, "shortest_Å": 2.62, "mean_Å": 2.95}}, "charge_e": 1.51, "volume_Å³": 5.7, "moment_μB": 0.0}, "jump_Å": 2.27, "neighbours_left_behind": 6, "other_atoms_that_moved_over_1_Å": [], "band": [[0.0, 0.0], [0.1, 0.08], [0.2, 0.11], [0.4, 0.12], [0.8, 0.16], [1.2, 0.21], [1.6], [2.0, 0.2], [2.2, 0.1], [2.3, 0.1]], "moved_with_spin": false, "rise_in_the_cell's_pressure_from_start_to_top_GPa": -0.18, "estimated_change_at_a_relaxed_volume_eV": {"barrier": 0.0}}}, {"hop": 4, "cell": 3, "between_sites_of": "Ti", "barrier_eV": {"r²SCAN": 0.4, "PBEsol": 0.38, "RPBE": 0.31}, "end_over_start_eV": {"r²SCAN": -0.08, "PBEsol": -0.09, "RPBE": -0.09}, "substitution_energy_eV": {"r²SCAN": 1.22, "PBEsol": 1.23, "RPBE": 1.11}, "binding_to_the_vacancy_eV": {"r²SCAN": 0.01, "PBEsol": -0.02, "RPBE": -0.01}, "activation_over_the_host's_own_atom_eV": {"PBEsol": -0.54, "RPBE": -0.6}, "vacancy's_formation_energy_with_no_guest_eV": {"r²SCAN": 2.28, "PBEsol": 2.26, "RPBE": 2.06}, "log10_of_the_hop's_rate_per_s": {"100 °C": {"r²SCAN": 7.5, "PBEsol": 7.7, "RPBE": 8.7, "spread": 1.2}, "400 °C": {"r²SCAN": 10.1, "PBEsol": 10.3, "RPBE": 10.8, "spread": 0.7}}, "in_r²SCAN": {"with_no_vacancy": {"distance_from_the_site_Å": 0.1, "neighbours": {"Ru": {"count": 7, "shortest_Å": 2.57, "mean_Å": 2.72}, "Ti": {"count": 6, "shortest_Å": 2.65, "mean_Å": 3.02}}, "charge_e": 1.55, "volume_Å³": 5.1, "moment_μB": 0.0}, "at_the_start": {"neighbours": {"Ru": {"count": 7, "shortest_Å": 2.58, "mean_Å": 2.73}, "Ti": {"count": 4, "shortest_Å": 2.65, "mean_Å": 2.94}}, "charge_e": 1.52, "volume_Å³": 5.4, "moment_μB": 0.0, "atoms_near": "Ru -0.51 2.35 -0.93; Ru 2.47 -0.78 0.14; Ti -1.90 -1.70 -0.72; Ru 1.77 1.84 0.88; Ru -1.98 -0.64 1.85; Ru -0.44 -0.25 -2.76; Ru 0.55 -2.72 -0.50; Ru 1.92 1.21 -1.69; Ti 0.83 0.46 2.69; Ti -2.69 1.30 0.42; Ti 1.04 -2.29 2.05; Ti 2.21 -1.07 -2.52"}, "at_the_top": {"neighbours": {"Ru": {"count": 5, "shortest_Å": 2.56, "mean_Å": 2.76}, "Ti": {"count": 4, "shortest_Å": 2.8, "mean_Å": 2.91}}, "charge_e": 1.51, "volume_Å³": 6.1, "moment_μB": 0.0, "atoms_near": "Ru -2.19 -1.08 0.78; Ru 2.03 1.56 0.03; Ru -0.49 1.77 -1.90; Ru 2.53 -0.99 -0.54; Ti 1.43 -0.20 2.39; Ti -1.42 -1.88 -1.66; Ti -2.71 1.00 -0.52; Ti 1.17 -2.63 0.98; Ru 1.99 0.78 -2.49; Ru -0.65 -1.37 3.03; Ru 0.83 -3.03 -1.48; Ru -0.97 1.44 3.10"}, "moving_most_across_the_top": "the guest", "at_the_end": {"neighbours": {"Ru": {"count": 7, "shortest_Å": 2.6, "mean_Å": 2.65}, "Ti": {"count": 4, "shortest_Å": 2.7, "mean_Å": 2.86}}, "charge_e": 1.53, "volume_Å³": 5.1, "moment_μB": 0.0}, "jump_Å": 2.65, "neighbours_left_behind": 6, "other_atoms_that_moved_over_1_Å": [], "band": [[0.0, 0.0], [0.1, 0.04], [0.4, 0.2], [1.0, 0.41], [1.5, 0.33], [1.9, 0.16], [2.3, 0.02], [2.5, -0.02], [2.6, -0.04], [2.6, -0.02]], "band's_warnings": ["neb_end_point"], "moved_with_spin": false, "rise_in_the_cell's_pressure_from_start_to_top_GPa": 0.4, "estimated_change_at_a_relaxed_volume_eV": {"barrier": 0.02}}}], "run_times": ["r²SCAN relaxations and elastic bands in our DFT code, for a hop into a vacancy, 4 runs (99 atoms): 27 to 46 s each on one H200.", "searches for lower electronic states, and single points in r²SCAN, PBEsol and RPBE, in our DFT code, 6 runs (99 to 100 atoms): 41 to 124 s each on one H200.", "a search for paths on the learned potential PET-MAD-S 1.6, 4 runs (99 atoms): 67 to 638 s each on 4 vCPUs (AMD EPYC, Intel Xeon).", "r²SCAN relaxations and elastic bands in our DFT code, for a hop into a vacancy, 4 runs (99 atoms): 26 to 70 s each on one H100.", "searches for lower electronic states, and single points in r²SCAN, PBEsol and RPBE, in our DFT code, 9 runs (99 to 100 atoms): 39 to 150 s each on one H100.", "r²SCAN relaxations in our DFT code, of a guest on the host's site, 4 runs (100 atoms): 183 to 235 s each on 8 vCPUs (AMD EPYC 9755).", "r²SCAN relaxation of an element's crystal in our DFT code, 3 runs (2 atoms): 7 to 12 s each on 8 vCPUs (AMD EPYC).", "PBEsol relaxation of an element's crystal in our DFT code, 3 runs (2 atoms): 6 to 9 s each on 8 vCPUs (AMD EPYC).", "RPBE relaxation of an element's crystal in our DFT code, 3 runs (2 atoms): 7 to 8 s each on 8 vCPUs (AMD EPYC)."]}